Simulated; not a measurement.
{"material": "amorphous Ti₀.₇Al₀.₃O₁.₃₅N₀.₃₄ on Si", "family": "amorphous insulators on silicon, germanium and other cubic channels", "design": {"channel": "Si", "host": "Ti", "guest": "Al", "share": 0.3, "nitrogen": 0.2}, "what": "one periodic stack of amorphous Ti₀.₇Al₀.₃O₁.₃₅N₀.₃₄ and Si(001), with two interfaces", "formula": "Al14Ti32N18O74Si88", "method": "A stack is periodic, with two abrupt interfaces on Si(001), and has no native oxide, interlayer, hydrogen or fixed charge. The insulator has just enough extra anions to take the electrons of the faces' cut bonds. The insulator was melted and quenched between the faces by the learned potential PET-MAD, with every mass set to 25 u, under restraints that keep the channel whole, its back bonds free of anions, the anions apart and the film unpolarised. Then r²SCAN relaxed it for up to about eight steps at one k-point, with the channel's inner planes held, and lined up the two sides by the potentials at their atoms. The insulator's edges are medians over 6 cells of the glass alone, which PET-MAD quenched and r²SCAN relaxed. They are from PBE0 with 1/ε∞ of exact exchange, in one snapshot of PET-MAD's zero-point and 300 K vibrations. The channel's edges are HSE06's at r²SCAN's lattice, with the valence edge raised as spin–orbit coupling raises r²SCAN's. The code is our DFT code, but for the channel's lattice and spin–orbit shift and the glass's ε∞, which are VASP's.", "check_against_measurements": {"summary": "This method failed its check, against internal photoemission from one group on 12 channels and photoemission from seven groups on silicon. Between channels, a change in the insulator's conduction edge over the channel's valence edge was 0.68 eV off (root mean square), where 0.5 was allowed and predicting no change gives 0.70. A change of insulator was 0.69 eV off for electrons, against 0.64, and 0.87 for holes, against 0.92. Without silica, both were about twice as far off as predicting no change. Against internal photoemission, the conduction edges of insulators other than silica lay 0.5 eV too low on silicon, on average, and 0.5 eV too high on germanium. Barriers for holes were 0.7 eV too high on average, and Al₂O₃'s and HfO₂'s on silicon 0.9 to 2.3 eV too high. Nine of the alloy channels weren't compared, SiGe among them. The channel's gap, which the barrier for electrons subtracts, is unchecked, as are the density, the permittivity and the bonds.", "properties": {}}, "caveats": ["The potential feels no long-range field, and it sets where the ions near the interface end up, and so the interface's dipole. Melting eight pairs again in r²SCAN moved their mean barriers by up to 0.7 eV, and the standard errors leave that out.", "A stack has a gap if r²SCAN gives it over 0.3 eV at its one k-point. The others are averaged in, and the mean is unsound if they are the majority.", "By our own rule, a cell is partly crystallised if its cations' strongest Bragg peak is over half a perfect crystal's. Glassy ones have 0.15 to 0.4 of it, and some lie between.", "The hybrid's gaps of these glasses can miss those of real films by about 2 eV either way. Silica's is 9.9 eV against a measured 8.9 (Afanas'ev and Stesmans, 2000)."], "against_photoemission": "This very pair wasn't compared. In the check's TiO₂ on Si, the barrier for holes is 1.13 eV above one group's measured value. Nitrogen moves the valence edge, and this design may miss by another amount.", "this_stack": {"electron_barrier_ev": null, "hole_barrier_ev": null, "r2scan_gap_at_one_k_point_ev": 0.05}, "mean_of_all_stacks": {"electron_barrier_ev": null, "hole_barrier_ev": null, "percent_with_a_gap": 0.0}, "partly_crystallised": false, "strongest_bragg_peak_of_the_cations": 0.377, "mean_atom_of_the_channel_faces": {"bonds_to_insulator_anions": 2.0, "bonds_to_insulator_cations": 0.125, "bonds_along_the_face": 0.0, "share_with_under_four_bonds": 0.0}, "largest_force_left_ev_angstrom": 0.481, "quench_ps": 13.8, "structure_from_learned_potential": {"lattice_angstrom": [[10.88, 0.0, 0.0], [0.0, 10.88, 0.0], [0.0, 0.0, 30.954]], "sites_fractional": [["Si", 0.0198, 0.0007, 0.4403], ["Si", 0.2142, 0.2238, 0.4475], ["Si", 0.0072, 0.5192, 0.4358], ["Si", 0.2238, 0.717, 0.441], ["Si", 0.4992, 0.0253, 0.4362], ["Si", 0.7266, 0.2204, 0.4399], ["Si", 0.5259, 0.5093, 0.4391], ["Si", 0.7249, 0.7246, 0.4458], ["Si", 0.1143, 0.3649, 0.3983], ["Si", 0.3623, 0.1369, 0.3954], ["Si", 0.1279, 0.8658, 0.395], ["Si", 0.3757, 0.6184, 0.3982], ["Si", 0.633, 0.3717, 0.3953], ["Si", 0.8741, 0.1137, 0.3976], ["Si", 0.6173, 0.8719, 0.3999], ["Si", 0.8704, 0.6349, 0.3948], ["Si", 0.9942, 0.2434, 0.3524], ["Si", 0.2497, 0.9988, 0.352], ["Si", 0.9981, 0.7522, 0.3504], ["Si", 0.2462, 0.4932, 0.3543], ["Si", 0.4983, 0.2528, 0.352], ["Si", 0.7463, 0.993, 0.3536], ["Si", 0.4975, 0.7468, 0.3534], ["Si", 0.7521, 0.501, 0.3515], ["Si", 0.125, 0.125, 0.3075], ["Si", 0.375, 0.375, 0.3075], ["Si", 0.125, 0.625, 0.3075], ["Si", 0.375, 0.875, 0.3075], ["Si", 0.625, 0.125, 0.3075], ["Si", 0.875, 0.375, 0.3075], ["Si", 0.625, 0.625, 0.3075], ["Si", 0.875, 0.875, 0.3075], ["Si", 0.0, 0.0, 0.2636], ["Si", 0.25, 0.25, 0.2636], ["Si", 0.0, 0.5, 0.2636], ["Si", 0.25, 0.75, 0.2636], ["Si", 0.5, 0.0, 0.2636], ["Si", 0.75, 0.25, 0.2636], ["Si", 0.5, 0.5, 0.2636], ["Si", 0.75, 0.75, 0.2636], ["Si", 0.125, 0.375, 0.2197], ["Si", 0.375, 0.125, 0.2197], ["Si", 0.125, 0.875, 0.2197], ["Si", 0.375, 0.625, 0.2197], ["Si", 0.625, 0.375, 0.2197], ["Si", 0.875, 0.125, 0.2197], ["Si", 0.625, 0.875, 0.2197], ["Si", 0.875, 0.625, 0.2197], ["Si", 0.0, 0.25, 0.1757], ["Si", 0.25, 0.0, 0.1757], ["Si", 0.0, 0.75, 0.1757], ["Si", 0.25, 0.5, 0.1757], ["Si", 0.5, 0.25, 0.1757], ["Si", 0.75, 0.0, 0.1757], ["Si", 0.5, 0.75, 0.1757], ["Si", 0.75, 0.5, 0.1757], ["Si", 0.125, 0.125, 0.1318], ["Si", 0.375, 0.375, 0.1318], ["Si", 0.125, 0.625, 0.1318], ["Si", 0.375, 0.875, 0.1318], ["Si", 0.625, 0.125, 0.1318], ["Si", 0.875, 0.375, 0.1318], ["Si", 0.625, 0.625, 0.1318], ["Si", 0.875, 0.875, 0.1318], ["Si", 0.0034, 0.9979, 0.0895], ["Si", 0.2419, 0.2542, 0.0851], ["Si", 0.0063, 0.493, 0.0861], ["Si", 0.2561, 0.7449, 0.0865], ["Si", 0.4992, 0.9997, 0.0866], ["Si", 0.7523, 0.2479, 0.0871], ["Si", 0.502, 0.5003, 0.0863], ["Si", 0.7435, 0.7558, 0.0904], ["Si", 0.12, 0.3733, 0.0328], ["Si", 0.3681, 0.1216, 0.0441], ["Si", 0.1272, 0.8716, 0.0462], ["Si", 0.3808, 0.6254, 0.039], ["Si", 0.63, 0.3726, 0.0428], ["Si", 0.8805, 0.1199, 0.0454], ["Si", 0.6264, 0.8761, 0.0423], ["Si", 0.8707, 0.6263, 0.0524], ["Si", 0.008, 0.2067, 0.9919], ["Si", 0.2274, 0.0083, 0.9995], ["Si", 0.977, 0.7623, 0.0088], ["Si", 0.2825, 0.4837, 0.9906], ["Si", 0.4782, 0.265, 0.0034], ["Si", 0.7806, 0.9754, 0.0017], ["Si", 0.5369, 0.728, 0.9957], ["Si", 0.7458, 0.5218, 0.0038], ["O", 0.5188, 0.7739, 0.9458], ["O", 0.8343, 0.4954, 0.963], ["O", 0.9382, 0.8662, 0.5692], ["Ti", 0.0117, 0.2891, 0.8974], ["O", 0.7068, 0.4631, 0.6497], ["N", 0.4032, 0.3255, 0.5732], ["O", 0.9604, 0.425, 0.8493], ["Al", 0.1546, 0.5691, 0.5137], ["O", 0.2294, 0.9854, 0.8525], ["Ti", 0.514, 0.702, 0.8904], ["O", 0.9653, 0.7896, 0.824], ["Ti", 0.7168, 0.5545, 0.8578], ["Al", 0.4754, 0.2937, 0.689], ["O", 0.3734, 0.9727, 0.7491], ["O", 0.5078, 0.8374, 0.5451], ["N", 0.6103, 0.1194, 0.4544], ["Al", 0.2462, 0.5452, 0.7925], ["O", 0.7165, 0.0713, 0.6138], ["O", 0.8809, 0.866, 0.9906], ["Ti", 0.3158, 0.9088, 0.8991], ["N", 0.1366, 0.5914, 0.4554], ["Ti", 0.8372, 0.8, 0.714], ["Ti", 0.5156, 0.2145, 0.5908], ["O", 0.7314, 0.9973, 0.5316], ["O", 0.2459, 0.8057, 0.7835], ["O", 0.7246, 0.6648, 0.7228], ["Ti", 0.407, 0.9905, 0.6752], ["N", 0.071, 0.2504, 0.7014], ["Al", 0.6665, 0.6716, 0.7791], ["Ti", 0.2345, 0.9822, 0.7895], ["O", 0.2961, 0.5189, 0.5366], ["O", 0.4085, 0.8189, 0.689], ["O", 0.6644, 0.1579, 0.8868], ["N", 0.2411, 0.2695, 0.4987], ["O", 0.2943, 0.5072, 0.846], ["O", 0.5783, 0.242, 0.6497], ["Ti", 0.9676, 0.5938, 0.8357], ["Ti", 0.8075, 0.0981, 0.9046], ["Al", 0.5215, 0.1617, 0.9098], ["Ti", 0.4554, 0.4644, 0.5404], ["Al", 0.8883, 0.6173, 0.5154], ["O", 0.9066, 0.3153, 0.6132], ["O", 0.3903, 0.1571, 0.7028], ["N", 0.2117, 0.9325, 0.5594], ["O", 0.0847, 0.6267, 0.8839], ["Al", 0.6189, 0.9422, 0.7572], ["O", 0.2313, 0.4189, 0.7543], ["Ti", 0.8114, 0.7917, 0.8559], ["Ti", 0.0929, 0.8425, 0.5253], ["O", 0.4208, 0.0433, 0.8907], ["Al", 0.242, 0.6102, 0.8926], ["N", 0.9939, 0.7476, 0.7249], ["N", 0.8102, 0.6108, 0.8081], ["O", 0.2003, 0.6145, 0.6876], ["N", 0.7024, 0.8126, 0.5927], ["O", 0.8208, 0.9405, 0.8807], ["Ti", 0.9059, 0.3042, 0.7242], ["Ti", 0.0421, 0.2226, 0.639], ["Al", 0.8485, 0.8939, 0.5212], ["O", 0.1577, 0.264, 0.6026], ["O", 0.0291, 0.6778, 0.9697], ["O", 0.7711, 0.8872, 0.7593], ["O", 0.5578, 0.5803, 0.5628], ["Ti", 0.1372, 0.9466, 0.6152], ["N", 0.2451, 0.7815, 0.493], ["Ti", 0.2925, 0.1549, 0.8586], ["N", 0.9384, 0.2023, 0.9422], ["Ti", 0.0668, 0.7874, 0.7776], ["O", 0.0082, 0.2903, 0.7807], ["O", 0.0825, 0.4417, 0.5437], ["O", 0.7182, 0.3834, 0.8386], ["Ti", 0.7338, 0.0575, 0.6697], ["O", 0.102, 0.6133, 0.7945], ["Ti", 0.9654, 0.4618, 0.5862], ["O", 0.8421, 0.5537, 0.5651], ["O", 0.6574, 0.303, 0.5766], ["Ti", 0.231, 0.3342, 0.5502], ["Ti", 0.4454, 0.1547, 0.7646], ["Al", 0.8679, 0.3132, 0.8208], ["O", 0.6172, 0.6214, 0.4561], ["O", 0.811, 0.2084, 0.6824], ["O", 0.3972, 0.4255, 0.6813], ["O", 0.5477, 0.7935, 0.7663], ["O", 0.6363, 0.6169, 0.99], ["O", 0.1635, 0.2199, 0.8816], ["Ti", 0.3878, 0.7854, 0.7448], ["Ti", 0.9654, 0.5689, 0.931], ["O", 0.4081, 0.2717, 0.8894], ["Ti", 0.4396, 0.4146, 0.8592], ["O", 0.0209, 0.0636, 0.6261], ["O", 0.9157, 0.5033, 0.4777], ["O", 0.3825, 0.3714, 0.987], ["O", 0.7862, 0.2931, 0.7696], ["Al", 0.7859, 0.5622, 0.6836], ["N", 0.774, 0.7435, 0.5015], ["N", 0.6412, 0.7334, 0.8481], ["O", 0.2733, 0.5429, 0.9426], ["O", 0.5626, 0.0636, 0.7889], ["O", 0.4821, 0.0191, 0.622], ["O", 0.8596, 0.6878, 0.6565], ["O", 0.1217, 0.1056, 0.4521], ["O", 0.4815, 0.3154, 0.8121], ["O", 0.4897, 0.4385, 0.4839], ["O", 0.0847, 0.9686, 0.7709], ["Ti", 0.7316, 0.3154, 0.6287], ["O", 0.0648, 0.8026, 0.6353], ["O", 0.8348, 0.918, 0.6669], ["O", 0.1281, 0.1145, 0.9874], ["N", 0.5399, 0.5298, 0.8842], ["O", 0.354, 0.6124, 0.7546], ["O", 0.6031, 0.9991, 0.7026], ["O", 0.8985, 0.1986, 0.8597], ["O", 0.05, 0.4249, 0.9294], ["Al", 0.8626, 0.8174, 0.6181], ["O", 0.5907, 0.5259, 0.7797], ["Ti", 0.3507, 0.8914, 0.5212], ["Ti", 0.6109, 0.9602, 0.5809], ["Al", 0.3025, 0.5127, 0.7109], ["Ti", 0.6278, 0.3693, 0.7854], ["O", 0.4129, 0.9764, 0.4769], ["N", 0.9831, 0.9246, 0.4872], ["Al", 0.6654, 0.1322, 0.5099], ["Ti", 0.6354, 0.7204, 0.5483], ["O", 0.265, 0.937, 0.9543], ["N", 0.847, 0.6407, 0.8889], ["O", 0.5398, 0.1039, 0.5463], ["O", 0.8905, 0.4592, 0.7085], ["O", 0.0335, 0.5344, 0.631], ["O", 0.2518, 0.9864, 0.6549], ["O", 0.5533, 0.2785, 0.7386], ["O", 0.5305, 0.1884, 0.9637], ["N", 0.2785, 0.1639, 0.7941], ["Ti", 0.0557, 0.6661, 0.6694], ["N", 0.3431, 0.7473, 0.8826], ["Ti", 0.1516, 0.2652, 0.7543], ["O", 0.7434, 0.0378, 0.9569], ["O", 0.0387, 0.6751, 0.5319], ["O", 0.7685, 0.2455, 0.4905]]}, "structure_after_r2scan": {"lattice_angstrom": [[10.88, 0.0, 0.0], [0.0, 10.88, 0.0], [0.0, 0.0, 30.954]], "sites_fractional": [["Si", 0.0226, 0.0034, 0.4389], ["Si", 0.2159, 0.2256, 0.4454], ["Si", 0.009, 0.5193, 0.4363], ["Si", 0.2252, 0.7187, 0.4403], ["Si", 0.5016, 0.023, 0.4336], ["Si", 0.7285, 0.2216, 0.4369], ["Si", 0.5271, 0.5069, 0.4397], ["Si", 0.728, 0.72, 0.446], ["Si", 0.1148, 0.3662, 0.3978], ["Si", 0.3632, 0.1374, 0.3944], ["Si", 0.13, 0.8681, 0.3944], ["Si", 0.3771, 0.6174, 0.3987], ["Si", 0.6326, 0.3732, 0.3943], ["Si", 0.8759, 0.1142, 0.3965], ["Si", 0.6212, 0.8688, 0.3996], ["Si", 0.8727, 0.634, 0.3946], ["Si", 0.9959, 0.2443, 0.3519], ["Si", 0.2507, 0.0, 0.3513], ["Si", 0.9991, 0.753, 0.3505], ["Si", 0.2465, 0.4941, 0.3541], ["Si", 0.4987, 0.253, 0.3515], ["Si", 0.7471, 0.9928, 0.3531], ["Si", 0.4989, 0.7453, 0.3533], ["Si", 0.7529, 0.5024, 0.3511], ["Si", 0.125, 0.125, 0.3075], ["Si", 0.375, 0.375, 0.3075], ["Si", 0.125, 0.625, 0.3075], ["Si", 0.375, 0.875, 0.3075], ["Si", 0.625, 0.125, 0.3075], ["Si", 0.875, 0.375, 0.3075], ["Si", 0.625, 0.625, 0.3075], ["Si", 0.875, 0.875, 0.3075], ["Si", 0.0, 0.0, 0.2636], ["Si", 0.25, 0.25, 0.2636], ["Si", 0.0, 0.5, 0.2636], ["Si", 0.25, 0.75, 0.2636], ["Si", 0.5, 0.0, 0.2636], ["Si", 0.75, 0.25, 0.2636], ["Si", 0.5, 0.5, 0.2636], ["Si", 0.75, 0.75, 0.2636], ["Si", 0.125, 0.375, 0.2197], ["Si", 0.375, 0.125, 0.2197], ["Si", 0.125, 0.875, 0.2197], ["Si", 0.375, 0.625, 0.2197], ["Si", 0.625, 0.375, 0.2197], ["Si", 0.875, 0.125, 0.2197], ["Si", 0.625, 0.875, 0.2197], ["Si", 0.875, 0.625, 0.2197], ["Si", 0.0, 0.25, 0.1757], ["Si", 0.25, 0.0, 0.1757], ["Si", 0.0, 0.75, 0.1757], ["Si", 0.25, 0.5, 0.1757], ["Si", 0.5, 0.25, 0.1757], ["Si", 0.75, 0.0, 0.1757], ["Si", 0.5, 0.75, 0.1757], ["Si", 0.75, 0.5, 0.1757], ["Si", 0.125, 0.125, 0.1318], ["Si", 0.375, 0.375, 0.1318], ["Si", 0.125, 0.625, 0.1318], ["Si", 0.375, 0.875, 0.1318], ["Si", 0.625, 0.125, 0.1318], ["Si", 0.875, 0.375, 0.1318], ["Si", 0.625, 0.625, 0.1318], ["Si", 0.875, 0.875, 0.1318], ["Si", 0.0026, 0.9987, 0.0895], ["Si", 0.2434, 0.2539, 0.0849], ["Si", 0.0048, 0.4951, 0.0861], ["Si", 0.2541, 0.746, 0.0875], ["Si", 0.4996, 0.0016, 0.0874], ["Si", 0.7507, 0.25, 0.0869], ["Si", 0.5031, 0.4986, 0.0872], ["Si", 0.7452, 0.7557, 0.0911], ["Si", 0.1216, 0.3784, 0.0331], ["Si", 0.373, 0.1235, 0.0436], ["Si", 0.1285, 0.8736, 0.0461], ["Si", 0.3788, 0.6232, 0.0421], ["Si", 0.6311, 0.377, 0.0415], ["Si", 0.8784, 0.1212, 0.0454], ["Si", 0.6307, 0.881, 0.0444], ["Si", 0.87, 0.6283, 0.0515], ["Si", 0.013, 0.2101, 0.9955], ["Si", 0.2296, 0.0123, 0.0006], ["Si", 0.9773, 0.7662, 0.0095], ["Si", 0.2859, 0.486, 0.9917], ["Si", 0.4804, 0.2685, 0.0026], ["Si", 0.7825, 0.9762, 0.0011], ["Si", 0.5311, 0.7323, 0.0042], ["Si", 0.74, 0.5327, 0.0023], ["O", 0.4906, 0.795, 0.9586], ["O", 0.826, 0.5109, 0.9595], ["O", 0.9413, 0.8718, 0.567], ["Ti", 0.0275, 0.2849, 0.9], ["O", 0.7063, 0.5085, 0.6448], ["N", 0.3923, 0.3172, 0.5753], ["O", 0.9638, 0.4775, 0.8297], ["Al", 0.1733, 0.5897, 0.5128], ["O", 0.2447, 0.9973, 0.8488], ["Ti", 0.5181, 0.7195, 0.9054], ["O", 0.9698, 0.8027, 0.8165], ["Ti", 0.7177, 0.5934, 0.8608], ["Al", 0.5008, 0.3105, 0.6882], ["O", 0.3879, 0.9875, 0.7425], ["O", 0.5098, 0.8499, 0.5434], ["N", 0.6134, 0.118, 0.4506], ["Al", 0.2684, 0.5628, 0.7936], ["O", 0.7273, 0.0835, 0.6094], ["O", 0.8817, 0.8669, 0.9887], ["Ti", 0.3196, 0.924, 0.8995], ["N", 0.1373, 0.5944, 0.4542], ["Ti", 0.8692, 0.8286, 0.7081], ["Ti", 0.5169, 0.2216, 0.5907], ["O", 0.7332, 0.9964, 0.5271], ["O", 0.2671, 0.8279, 0.7787], ["O", 0.7573, 0.6977, 0.7148], ["Ti", 0.4258, 0.0053, 0.6726], ["N", 0.0906, 0.2717, 0.6993], ["Al", 0.6767, 0.6822, 0.7639], ["Ti", 0.2501, 0.0004, 0.7871], ["O", 0.3107, 0.5166, 0.5351], ["O", 0.4253, 0.8309, 0.6851], ["O", 0.6792, 0.1749, 0.8856], ["N", 0.247, 0.2756, 0.496], ["O", 0.3003, 0.5292, 0.8489], ["O", 0.608, 0.2716, 0.6471], ["Ti", 0.9955, 0.634, 0.8379], ["Ti", 0.8166, 0.1113, 0.9072], ["Al", 0.5359, 0.1698, 0.9084], ["Ti", 0.4706, 0.4547, 0.5421], ["Al", 0.8935, 0.6077, 0.5174], ["O", 0.8931, 0.3274, 0.6147], ["O", 0.4131, 0.1726, 0.6958], ["N", 0.2177, 0.946, 0.555], ["O", 0.098, 0.6498, 0.885], ["Al", 0.6455, 0.9606, 0.7523], ["O", 0.2457, 0.4397, 0.7548], ["Ti", 0.8107, 0.8191, 0.8585], ["Ti", 0.0902, 0.8474, 0.5259], ["O", 0.4319, 0.0522, 0.8913], ["Al", 0.2527, 0.6265, 0.8955], ["N", 0.0242, 0.7685, 0.7195], ["N", 0.7644, 0.6804, 0.8127], ["O", 0.2259, 0.6278, 0.6862], ["N", 0.7015, 0.8189, 0.5909], ["O", 0.8538, 0.9742, 0.8757], ["Ti", 0.9211, 0.3173, 0.725], ["Ti", 0.0297, 0.2311, 0.641], ["Al", 0.8498, 0.8911, 0.5183], ["O", 0.1204, 0.3027, 0.5989], ["O", 0.0329, 0.6822, 0.9701], ["O", 0.8018, 0.9264, 0.7489], ["O", 0.5566, 0.5898, 0.5607], ["Ti", 0.1601, 0.963, 0.6128], ["N", 0.2485, 0.77, 0.4949], ["Ti", 0.3126, 0.1655, 0.8567], ["N", 0.9502, 0.2022, 0.9439], ["Ti", 0.0855, 0.8071, 0.7741], ["O", 0.0259, 0.302, 0.7782], ["O", 0.0937, 0.4587, 0.5382], ["O", 0.7269, 0.426, 0.8339], ["Ti", 0.7527, 0.0766, 0.6655], ["O", 0.1303, 0.645, 0.7948], ["Ti", 0.9958, 0.4532, 0.5869], ["O", 0.8586, 0.5322, 0.5663], ["O", 0.628, 0.3482, 0.569], ["Ti", 0.2303, 0.3434, 0.5465], ["Ti", 0.4583, 0.1497, 0.7576], ["Al", 0.8733, 0.3474, 0.8199], ["O", 0.6174, 0.6201, 0.4559], ["O", 0.8566, 0.2004, 0.6846], ["O", 0.4194, 0.4402, 0.6818], ["O", 0.5712, 0.8123, 0.7606], ["O", 0.6301, 0.6272, 0.987], ["O", 0.1841, 0.2313, 0.8802], ["Ti", 0.4056, 0.801, 0.7408], ["Ti", 0.9604, 0.5818, 0.9312], ["O", 0.4363, 0.2775, 0.8808], ["Ti", 0.4481, 0.4421, 0.863], ["O", 0.0377, 0.0748, 0.6246], ["O", 0.9138, 0.5018, 0.4766], ["O", 0.3822, 0.3716, 0.9847], ["O", 0.7992, 0.3096, 0.7695], ["Al", 0.8098, 0.5839, 0.6782], ["N", 0.7774, 0.738, 0.5018], ["N", 0.653, 0.7783, 0.8768], ["O", 0.278, 0.5482, 0.9436], ["O", 0.5771, 0.0702, 0.7859], ["O", 0.4947, 0.0405, 0.6185], ["O", 0.8914, 0.7052, 0.6506], ["O", 0.1227, 0.1083, 0.4519], ["O", 0.4873, 0.4127, 0.8086], ["O", 0.4981, 0.4333, 0.4849], ["O", 0.1004, 0.9889, 0.7688], ["Ti", 0.7254, 0.3712, 0.6166], ["O", 0.1151, 0.8092, 0.6289], ["O", 0.8501, 0.9333, 0.659], ["O", 0.1342, 0.1223, 0.9895], ["N", 0.5509, 0.5528, 0.8885], ["O", 0.3767, 0.6299, 0.7549], ["O", 0.6182, 0.0196, 0.6984], ["O", 0.91, 0.2414, 0.8607], ["O", 0.0401, 0.4382, 0.9201], ["Al", 0.8588, 0.827, 0.6135], ["O", 0.6307, 0.5322, 0.7513], ["Ti", 0.3521, 0.8916, 0.5189], ["Ti", 0.6189, 0.9734, 0.578], ["Al", 0.3246, 0.5266, 0.7117], ["Ti", 0.6386, 0.3971, 0.781], ["O", 0.4125, 0.9733, 0.4737], ["N", 0.9867, 0.9224, 0.4851], ["Al", 0.6692, 0.1321, 0.5056], ["Ti", 0.6317, 0.7295, 0.5465], ["O", 0.2595, 0.9493, 0.9532], ["N", 0.8668, 0.6651, 0.8867], ["O", 0.5506, 0.1202, 0.5441], ["O", 0.8959, 0.468, 0.704], ["O", 0.0549, 0.5445, 0.629], ["O", 0.2719, 0.0088, 0.652], ["O", 0.5615, 0.2862, 0.7406], ["O", 0.5373, 0.1981, 0.962], ["N", 0.307, 0.1803, 0.791], ["Ti", 0.0863, 0.6814, 0.6647], ["N", 0.3537, 0.7636, 0.8855], ["Ti", 0.169, 0.2832, 0.7523], ["O", 0.747, 0.0378, 0.9551], ["O", 0.0403, 0.6812, 0.5305], ["O", 0.7702, 0.2465, 0.4875]]}, "definitions": "The barrier for holes is the channel's valence edge less the insulator's, and that for electrons is the insulator's conduction edge less the channel's. By our own rule, the glass's valence edge passes over one filled level for every 20 anions, which in oxides usually puts it 0.2 to 0.7 eV under the highest, and with nitrogen can put it further. Its conduction edge passes over up to as many empty levels that are spread over fewer than ten atoms.", "notes_on_the_results": {"why_null": "Most of this design's stacks have no gap, so charge can cross their interfaces and pin the line-up. The mean barriers are left null, as are those of each stack with no gap."}, "run_times": ["r²SCAN and HSE06 on the channel's crystal in our DFT code (8 atoms): 26 s on 16 vCPUs (Intel Xeon).", "melt, quench and vibrations of the glass with PET-MAD, 6 runs (110 atoms): 1,560 to 2,005 s each on 4 vCPUs (AMD EPYC).", "r²SCAN relaxation of the glass in our DFT code, 6 runs (110 atoms): 157 to 852 s each on 16 vCPUs (AMD EPYC).", "levels of the glass in our DFT code, once with HSE06 and twice with dielectric-dependent PBE0, 6 runs (110 atoms): 272 to 704 s each on 16 vCPUs (AMD EPYC, Intel Xeon).", "melt and quench of the insulator on the channel with PET-MAD, 10 runs (226 atoms): 1,155 to 1,613 s each on 16 vCPUs (AMD EPYC).", "r²SCAN relaxation of the stack in our DFT code, 10 runs (226 atoms): 199 to 655 s each on 16 vCPUs (AMD EPYC, Intel Xeon)."]}